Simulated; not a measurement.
{"formula": "Cs3In2PuBr9", "space_group": "C2/m", "property": "relaxed structure and formation energy", "method": {"name": "r²SCAN+U (U = 1 eV on Pu)", "program": "dft", "known_error": "On 18 oxides and halides of Np and Pu in our tests, each left out of the fit of its elements' energies, it missed measured formation enthalpies by 0.04 eV per atom on average, but, partly against estimated enthalpies, it put some halides 0.05 to 0.27 too low."}, "notes": ["A learned potential took the relaxation's first steps, and DFT finished it. No distortion of lower symmetry was looked for, except any that an order of spins or orbitals brings, so the crystal may be unstable against one.", "The values with spin–orbit coupling rest on a further run, with no atom moved and the spins started along c. All the others leave it out.", "The hull is built from a list of measured and predicted phases of these elements, in the same method. Most of those were relaxed by a learned potential and then loosely by DFT, which in a few left the potential's cell as it was.", "The energies of the metals with a U, and of O₂, F₂ and Cl₂, each have a shift that is fitted to measured formation enthalpies.", "The density takes Pu's mass number as 244.", "The states at the Fermi level are averaged over about 0.1 eV.", "A label such as Cs1 counts that element's sites, in the structure's order.", "The formation energy is relative to bcc Cs, tetragonal In, Pu's fitted energy and solid Br₂.", "Our list of phases has no other structure of this formula, so none was compared.", "The moments on plutonium are the spins alone, without the orbital moment, which opposes the spin and is usually as large or larger. The real moments on plutonium, and their order, may be quite different, and in many such metals they vanish. With five 5f electrons plutonium's real moment is about 1 μB at most, and with six it is zero, so a larger spin here doesn't mean a larger real moment.", "Plutonium has no stable isotope, so this crystal is radioactive.", "The formation energy isn't corrected for spin–orbit coupling.", "r²SCAN+U can choose the wrong magnetic order, or give one to a crystal that really has none."], "caution": "Some of these results are doubtful; see the notes after them.", "values": {"formation_energy_eV_per_atom": -1.638, "energy_above_hull_meV_per_atom": 52, "band_gap_eV": 0.0, "states_at_fermi_level_per_eV_per_atom": 0.19, "unenhanced_sommerfeld_coefficient_mJ_per_K2_per_mol_of_atoms": 0.45, "density_g_per_cm3": 4.4, "volume_Å3_per_atom": 40.0, "magnetic_order": "antiferromagnetic", "kind_of_order_is_decided_in_this_method": false, "net_moment_μB_per_formula_unit": 0.0, "band_gap_with_spin_orbit_eV": 0.0, "states_at_fermi_level_with_spin_orbit_per_eV_per_atom": 0.19, "dimensions_of_bonding": 3, "is_polar": false, "nearest_neighbours_Å": {"In–Br": 2.85, "Pu–Br": 2.87, "Cs–Br": 3.63}, "neighbours": {"Cs1": "8 Br (2 at 3.63, 2 at 4.07 and 4 at 4.08 Å, the nearest two 180° apart) [4 more Br at 4.62 Å]", "Cs2": "11 Br at 3.90 to 4.36 Å [1 more Br at 4.98 Å]", "In": "6 Br at 2.85 to 3.15 Å [InBr₆ octahedron, uneven bonds, angles 81 to 100°]", "Pu": "6 Br (4 at 2.87 and 2 at 2.88 Å) [PuBr₆ octahedron]", "Br1 and Br2": "2 In at 2.85 to 2.89 Å (180° apart) and 4 Cs at 3.99 to 4.08 Å", "Br3": "1 Pu at 2.88 Å, 1 In at 3.11 Å and 3 Cs (1 at 3.63 and 2 at 4.09 Å)", "Br4": "1 Pu at 2.87 Å, 1 In at 3.15 Å and 3 Cs (1 at 3.90, 1 at 3.93 and 1 at 4.36 Å)"}, "lowest_mixture_of_other_formulas": [{"formula": "Cs3PuBr6", "space_group": "P2_1/c", "share_of_atoms": 0.4, "formation_energy_eV_per_atom": -2.081, "structure_is_by_analogy": true}, {"formula": "CsInBr3", "space_group": "P-3", "share_of_atoms": 0.333, "formation_energy_eV_per_atom": -1.446, "structure_is_by_analogy": true}, {"formula": "InBr", "space_group": "Cmcm", "share_of_atoms": 0.133, "formation_energy_eV_per_atom": -0.765, "structure_is_from": "the Materials Project"}, {"formula": "CsPu2Br7", "space_group": "Pnma", "share_of_atoms": 0.133, "formation_energy_eV_per_atom": -2.049, "structure_is_by_analogy": true}], "energy_above_that_mixture_meV_per_atom": 52}, "structure": {"cell": {"a": 14.16, "b": 8.142, "c": 10.409, "beta": 90.07}, "sites": [["Cs", "2a", 0, 0, 0], ["Cs", "4i", 0.3396, 0, 0.3148], ["In", "4i", 0.3314, 0, 0.843], ["Pu", "2c", 0, 0, 0.5], ["Br", "2b", 0, 0.5, 0], ["Br", "4e", 0.25, 0.25, 0], ["Br", "4i", 0.1366, 0, 0.705], ["Br", "8j", 0.1081, 0.2487, 0.3711]], "relaxed_in": "r²SCAN+U (U = 1 eV on Pu)", "before_relaxation": {"source": "a calculated one from the Alexandria database", "space_group": "P-3m1", "cell": {"a": 8.368, "c": 10.324}, "sites": [["Cs", "1a", 0, 0, 0], ["Cs", "2d", "1/3", "2/3", 0.3177], ["In", "2d", "1/3", "2/3", 0.8441], ["Pu", "1b", 0, 0, 0.5], ["Br", "3e", 0.5, 0, 0], ["Br", "6i", 0.1606, 0.8394, 0.6596]]}}, "notes_on_the_results": {"notes": ["The crystal's relaxation began in space group P-3m1 with 15 atoms in the primitive cell, and didn't keep that symmetry.", "Through its 6 Br, In shares corners with 3 In (In–Br–In 180°) and 3 Pu. Through its 6 Br, Pu shares corners with 6 In. That count leaves out Cs.", "The magnetic order is undecided, since the lowest states are too close to rank with confidence.", "Occupations of the f shells' natural orbitals, out of 1 for each spin, with U = 1 eV on Pu: Pu, majority 1.00 × 2, 0.99 × 3, 0.09 × 2 and minority 0.04 × 2, 0.03, 0.01 × 3, 0.00. These 5f orbitals are found without spin–orbit coupling, which would mix them, so the real states are combinations of them.", "The electrons with a U may settle in several states, and this is the lowest that a search found in this cell. The orbitals with a U have less symmetry than the starting structure, and the atoms were free to follow. An order of f orbitals can distort a crystal far more here than it really does.", "The crystal comes out as a metal with its U, which suits insulators: a U favours moments, and an order of charges or orbitals that would open a gap can be missed."]}, "run_times": {"relaxation_and_ground_state": ["The learned potential PET-OMat, first guess at the structure, which DFT may not use (15 atoms): 8 s on 4 vCPUs (Intel Xeon).", "r²SCAN+U single point, 4 runs (15 atoms, 18 k-points, spin-polarised): 86 s to 5.2 min each on 4 vCPUs (Intel Xeon), summing to 13 min.", "r²SCAN+U single point, 11 runs (spin-polarised, light settings): from 27 s (30 atoms, 9 k-points) to 4.4 min (30 atoms, 25 k-points) on 16 vCPUs, summing to 21 min.", "r²SCAN+U search for the lowest filling of the orbitals, 3 runs (spin-polarised, light settings): from 1.8 min (30 atoms, 3 k-points) to 4.0 min (15 atoms, 6 k-points) on 4 vCPUs (Intel Xeon), summing to 7.9 min.", "r²SCAN+U relaxation, 4 runs (spin-polarised): from 4.6 min (15 atoms, 144 k-points, 3 steps) to 37 min (15 atoms, 60 k-points, 23 steps) on 16 vCPUs (Intel Xeon), summing to 70 min.", "r²SCAN+U single point with band energies (30 atoms, 72 k-points, bands at 77 k-points, spin-polarised): 9.7 min on 16 vCPUs (Intel Xeon).", "r²SCAN+U single point with density of states (30 atoms, 24 k-points, 192-point k-mesh for the density of states, spin-polarised): 3.3 min on 16 vCPUs (Intel Xeon).", "r²SCAN+U+SOC single point with density of states (30 atoms, 24 k-points, 192-point k-mesh for the density of states): 23 min on 16 vCPUs (AMD EPYC).", "Together these used 35 vCPU-hours."]}}